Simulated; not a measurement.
{"formula": "GaPuO3", "space_group": "Pnma", "property": "Bader charges", "method": {"name": "r²SCAN+U (U = 1 eV on Pu), with Bader's analysis of the density", "program": "our DFT code", "known_error": "In our tests on over 100 crystals, our DFT code's and VASP's mean charges of an element differed by 0.01 e in the median, and by about 0.3 e at most, in perchlorates, where our DFT code's match a calculation with all the electrons."}, "notes": ["A Bader charge is not an oxidation state: in a salt it's usually smaller, and in an alloy it also counts how the atoms share the space.", "Our own script averages the atoms' charges, and gives any maximum of the density on a bond between two like atoms of a non-metal or metalloid to those atoms.", "The values leave out spin–orbit coupling.", "The remaining notes are on the crystal's structure and ground state.", "r²SCAN+U can choose the wrong magnetic order, or give one to a crystal that really has none."], "caution": "The crystal's structure or ground state is in some doubt; see the notes after the results.", "values": {"mean_charges_e": {"Ga": 2.0, "Pu": 2.13, "O": -1.38}, "mean_basin_volumes_Å3": {"Ga": 6.6, "Pu": 17.0, "O": 11.3}}, "structure": {"cell": {"a": 5.487, "b": 7.69, "c": 5.469}, "sites": [["Ga", "4a", 0, 0, 0], ["Pu", "4c", 0.032, 0.25, 0.4957], ["O", "4c", 0.4858, 0.25, 0.5714], ["O", "8d", 0.2058, 0.5359, 0.7068]], "relaxed_in": "r²SCAN+U (U = 1 eV on Pu)", "starting_structure": "a calculated one from the Open Quantum Materials Database"}, "ground_state": {"method": "r²SCAN+U", "program": "our DFT code", "energy_above_hull_meV_per_atom": 38, "magnetic_order": "ferromagnetic", "kind_of_order_is_decided_in_this_method": false}, "notes_on_the_results": {"notes": ["The remaining notes are on the crystal's structure and ground state.", "The ground state's moments on plutonium are the spins alone, without the orbital moments that spin–orbit coupling brings. The real moments on plutonium, and their order, may be quite different, or they may vanish.", "The magnetic order is undecided, since the lowest states are too close to rank with confidence.", "The gap depends on the order: in r²SCAN+U and on the same k-points, another state, with opposed spins and no net moment, has a gap that is 0.26 eV wider."]}, "run_times": {"this_property": ["Our DFT code, r²SCAN+U single point with Bader charges (20 atoms, 200 k-points, spin-polarised): 67 s on 16 vCPUs (Intel Xeon)."]}}